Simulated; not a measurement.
{"formula": "Al2Se3", "space_group": "Cc", "property": "electronic permittivity and Born charges", "method": {"name": "HSE06 perturbation theory, with the ions held, on the structure from r²SCAN", "program": "dft", "known_error": "In our tests of HSE06 on 19 crystals without moments, the electronic permittivity was typically 2% from the measured one, and at worst 35% too low."}, "notes": ["Those differ slightly, which adds to the error of any difference between the runs, and can by itself fail a check.", "The indices and the reflectance, at normal incidence, hold well below the gap and above the vibrations, and the polarisability is by Clausius and Mossotti's relation. A single permittivity is a mean over directions, and the single index and the reflectance follow from the mean electronic permittivity. The principal indices are listed lowest first, and the birefringence is their spread.", "Tensors have x along a and y in the plane of a and b, and a Born tensor is that of the atom at its site's listed position, with a row for each direction of the field. An element's sites are numbered in the structure's order.", "The structure's stability wasn't tested in HSE06.", "The remaining notes are on the crystal's structure and ground state.", "The gap in r²SCAN is typically 20 to 30% too narrow, by our tests."], "caution": "Some of these results are doubtful; see the notes after them.", "values": {"electronic_permittivity": 5.28, "refractive_index": 2.3, "principal_refractive_indices": [2.27, 2.295, 2.329], "birefringence": 0.058, "reflectance_below_the_gap": 0.155, "electronic_polarisability_Å3_per_formula_unit": 17.8, "electronic_permittivity_tensor": [[5.18, 0, -0.08], [0, 5.27, 0], [-0.08, 0, 5.4]], "born_charges_e": [{"site": "Al1", "mean": 2.55, "tensor": [[2.48, 0.37, 0.02], [-0.56, 2.51, 0.28], [-0.25, 0.2, 2.66]]}, {"site": "Al2", "mean": 2.51, "tensor": [[2.45, 0.51, -0.32], [-0.45, 2.52, 0.13], [-0.01, 0.4, 2.57]]}, {"site": "Se1", "mean": -1.74, "tensor": [[-1.28, -0.58, 0.47], [-0.51, -1.96, -0.13], [0.36, -0.15, -1.97]]}, {"site": "Se2", "mean": -1.61, "tensor": [[-1.5, -0.62, -0.1], [-0.57, -2.14, 0.06], [-0.11, -0.01, -1.18]]}, {"site": "Se3", "mean": -1.72, "tensor": [[-2.15, 0.11, -0.06], [0.04, -0.93, 0.39], [0.01, 0.42, -2.07]]}]}, "structure": {"cell": {"a": 11.824, "b": 6.78, "c": 7.392, "beta": 121.09}, "sites": [["Al", "4a", 0, 0.0657, 0], ["Al", "4a", 0.1589, 0.4035, 0.4879], ["Se", "4a", 0.0292, 0.4139, 0.1035], ["Se", "4a", 0.2021, 0.0889, 0.6288], ["Se", "4a", 0.3628, 0.4112, 0.1152]], "relaxed_in": "r²SCAN", "starting_structure": "a measured one from the Crystallography Open Database"}, "ground_state": {"method": "r²SCAN", "program": "dft", "energy_above_hull_meV_per_atom": 0, "magnetic_order": "none"}, "notes_on_the_results": {"notes": ["The field's k-mesh was a little too coarse. So HSE06's response is corrected by two thirds of the change that r²SCAN shows from that mesh to a converged one, since HSE06's electronic permittivity changed by about that share in our tests. Uncorrected, the mean electronic permittivity is 5.21."]}, "run_times": {"this_property": ["HSE06 single point (10 atoms, 3×3×3 k-mesh): 19 s on 16 vCPUs (AMD EPYC).", "HSE06 DFPT permittivity and Born charges with their ground state (10 atoms, 3×3×3 k-mesh): 8.1 min on 16 vCPUs (AMD EPYC).", "r²SCAN DFPT permittivity and Born charges with their ground state (10 atoms, 3×3×3 k-mesh): 45 s on 16 vCPUs (AMD EPYC).", "r²SCAN DFPT permittivity and Born charges with their ground state (10 atoms, 60 k-points, 60-point k-mesh for the density and further k-points of its own for the field's response): 26 s on 16 vCPUs (AMD EPYC).", "Together these used 2.5 vCPU-hours."]}}